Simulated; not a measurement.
{"formula": "NaSc(HPO4)2", "space_group": "Cc", "property": "surface energy and band edges", "of": {"face": "(1 1 0)", "terminations": ["O, with Na at 0.13 Å, O at 0.26 Å and O at 0.64 Å beneath it as cut", "Sc, with H at 0.09 Å beneath it as cut"]}, "method": {"name": "r²SCAN on a slab", "program": "dft"}, "notes": ["The slab's two sides differ, so its energy and stress are their means, and any pair of numbers is in the order of the terminations.", "The slab is bare and stoichiometric. A learned potential (PET-OMat) chose its cut.", "The remaining notes are on the crystal's structure and ground state.", "The gap in r²SCAN is typically 20 to 30% too narrow, by our tests."], "caution": "Some of these results are doubtful; see the notes after them.", "values": {"mean_surface_energy_J_per_m2": null, "ionisation_energy_eV": null, "electron_affinity_eV": null}, "structure": {"cell": {"a": 10.41, "b": 16.367, "c": 9.067, "beta": 122.83}, "sites": [["Na", "4a", 0, 0.1726, 0], ["Na", "4a", 0.0625, 0.311, 0.5822], ["Sc", "4a", 0.4321, 0.1118, 0.3296], ["Sc", "4a", 0.4593, 0.3645, 0.8644], ["H", "4a", 0.2472, 0.0615, 0.9674], ["H", "4a", 0.2437, 0.384, 0.1572], ["H", "4a", 0.3259, 0.4915, 0.4528], ["H", "4a", 0.3732, 0.0783, 0.7653], ["P", "4a", 0.1182, 0.0018, 0.7166], ["P", "4a", 0.139, 0.4838, 0.6911], ["P", "4a", 0.2646, 0.2749, 0.0404], ["P", "4a", 0.3352, 0.1904, 0.6165], ["O", "4a", 0.0022, 0.0411, 0.5411], ["O", "4a", 0.0504, 0.0766, 0.2363], ["O", "4a", 0.0979, 0.4543, 0.0461], ["O", "4a", 0.0972, 0.2939, 0.9], ["O", "4a", 0.1462, 0.0663, 0.8612], ["O", "4a", 0.1656, 0.1915, 0.5489], ["O", "4a", 0.2292, 0.4646, 0.3658], ["O", "4a", 0.2449, 0.4163, 0.702], ["O", "4a", 0.2724, 0.0144, 0.2377], ["O", "4a", 0.2815, 0.1898, 0.1179], ["O", "4a", 0.3154, 0.6626, 0.6978], ["O", "4a", 0.3676, 0.2859, 0.9711], ["O", "4a", 0.362, 0.1594, 0.478], ["O", "4a", 0.4089, 0.2739, 0.68], ["O", "4a", 0.4204, 0.1328, 0.7847], ["O", "4a", 0.4959, 0.0559, 0.1678]], "relaxed_in": "r²SCAN", "starting_structure": "a measured one from the Crystallography Open Database", "slab": {"atoms": 168, "thickness_A": 23.1, "surface_cell": {"a": 9.07, "b": 9.7, "gamma": 73.1}}}, "ground_state": {"method": "r²SCAN", "program": "dft", "energy_above_hull_meV_per_atom": 0, "magnetic_order": "none"}, "notes_on_the_results": {"notes": ["As cut, the slab has an electric field inside, from a polar cut or from charge that passes between its sides, and it wasn't relaxed. Another termination of this face needn't have one. Such a field tilts a slab's levels, and makes its energy depend on its thickness. So its figures are unreliable, and none is given as a value.", "The cut breaks 5.9 Sc–O (2.08 to 2.13 Å) and 4.8 Na–O (2.33 to 2.60 Å) bonds per nm², besides 3.6 H···O (1.78 to 2.22 Å) hydrogen bonds, for the two new faces together."], "on_the_method": {"known_error": "None applies, since it gives no value."}}, "run_times": {"this_property": ["The learned potential PET-OMat, first guess at the structure, which DFT may not use (56 atoms): 75 s on 4 vCPUs (AMD EPYC).", "The learned potential PET-OMat, screening and relaxations of candidate slabs, 6 runs: from 7.0 min (at most 128 atoms, 1 face) to 32 min (at most 200 atoms, 7 faces) on 16 vCPUs (AMD EPYC), summing to 84 min.", "r²SCAN relaxation in a fixed cell, 2 runs (4 k-points, cell with vacuum): 71 s (168 atoms, 8 steps) and 86 s (112 atoms, 11 steps) on 16 vCPUs (AMD EPYC).", "r²SCAN single point, 26 runs: from 16 s (56 atoms, 20 k-points) to 15 min (168 atoms, 30 k-points, cell with vacuum) on 16 vCPUs, summing to 1.8 h.", "r²SCAN single point with band energies, 2 runs: 9 s (56 atoms, 16 k-points, bands at 1 k-point) and 6.7 min (168 atoms, 9 k-points, bands at 14 k-points, cell with vacuum) on 16 vCPUs.", "r²SCAN single point with band energies (56 atoms, 8 k-points, bands at 1 k-point): 36 s on 4 vCPUs (Intel Xeon).", "HSE06 single point with band energies (56 atoms, 8 k-points, bands at 2 k-points): 40 s on 16 vCPUs (AMD EPYC).", "HSE06 single point (112 atoms, 4 k-points, cell with vacuum): 6.0 min on 16 vCPUs (Intel Xeon).", "Together these used 56 vCPU-hours.", "These runs were for 8 cuts of its faces together."]}}